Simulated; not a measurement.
{"formula": "DyCd3", "space_group": "Cmcm", "property": "optical response and colour of a metal", "method": {"name": "r²SCAN", "program": "our DFT code", "known_error": "In our tests on 21 metals, its reflectance near 633 nm missed the measured one by 4 percentage points in the median, but by 19 to 28 in copper, TiN and AuAl₂, and in an earlier test by 38 in VN."}, "notes": ["The spectrum is that of independent particles, without local fields or spin–orbit coupling. The free electrons' damping isn't calculated, but taken as 0.1 eV. The transitions between bands are smeared by 0.1 eV, and their lifetimes, which would smooth peaks and dips, are left out.", "A reflectance is a flat surface's at normal incidence, and the colour is that of its mirror reflection in daylight. They and ε are means over polarisations. The film is free-standing and has that mean ε, and the sunlight is AM1.5G. The sphere is far smaller than the wavelength, and a value for a range is a mean over photon energy.", "The 4f electrons of Dy are held in the core, so every transition from or to them is missing.", "The lowest plasmon is taken as the first energy at which ε₁ rises through zero with an ε₂ under 2, or under 5 if that zero is sharp. The strongest peak of energy loss can lie far higher. Over 8 eV ε₁ often grazes zero, so the plasmon can be many eV wide, and another zero could have counted. Its energy hasn't been tested against measurement.", "The remaining notes are on the crystal's structure and ground state.", "Dy is calculated as trivalent, with its 4f electrons held in the core, so their moment and levels are left out. Its PAW file is pslibrary's, regenerated with an added f projector that was set by agreement with VASP."], "structure": {"cell": {"a": 7.039, "b": 10.879, "c": 4.83}, "sites": [["Dy", "4c", 0, 0.1376, 0.25], ["Cd", "4c", 0, 0.6743, 0.25], ["Cd", "8g", 0.2157, 0.4067, 0.25]], "relaxed_in": "r²SCAN", "starting_structure": "a calculated one from the Materials Project"}, "values": {"unscreened_plasma_energy_of_free_electrons_eV": 4.69, "least_unscreened_plasma_energy_over_polarisations_eV": 3.98, "polarisation_of_plasmon_and_onset": "along c", "lowest_plasmon_eV": 10.56, "interband_onset_eV": null, "reflectance_percent": {"450 nm": 52, "550 nm": 60, "633 nm": 62, "650 nm": 63}, "permittivity_at_633_nm": {"ε1": -8.0, "ε2": 15}, "interband_ε2": {"0.5 eV": 62, "0.75 eV": 46, "1 eV": 32, "1.25 eV": 30, "1.5 eV": 23, "2 eV": 15, "3 eV": 12, "5 eV": 5.9}, "plasmonic_quality_−ε1/ε2_at_633_nm": 0.52, "colour_CIELAB": {"L*": 81, "a*": 1, "b*": 6, "C*": 6}, "sunlight_absorbed_by_an_opaque_piece_percent": 36, "daylight_through_a_10_nm_film_percent": 30, "width_of_hyperbolic_range_eV": 0.0, "absorption_of_a_small_sphere_in_water_um2_per_um3": {"400 to 700 nm": 20, "700 to 1350 nm": 5.1}, "mean_interband_ε2_from_800_to_2500_nm": 37}, "ground_state": {"method": "r²SCAN", "program": "our DFT code", "energy_above_hull_meV_per_atom": 0, "magnetic_order_without_4f_moments": "none"}, "notes_on_the_results": {"notes": ["The free electrons' plasma energy is 4.69 eV (4.0 along a, 4.6 along b and 5.4 along c). The plasmon is given for light polarised along c, where the crystal conducts best. That polarisation's ε₁ first rises through zero at 1.94 eV, but with an ε₂ of 15 that is too damped to count as a plasmon. The lowest zero that is sharp, or has little loss, is the plasmon at 10.56 eV.", "For light polarised along c, the ε₂ of the transitions between bands is already over 1 at 0.3 eV, the lowest energy that is looked at, so no onset is given. A clear window, in which it stays under 1 just above the plasmon, is looked for only where the plasmon lies under 5 eV.", "At 633 nm, by axis, ε is −9.2 + 17i along a, −15 + 14i along b and 0.67 + 15i along c. Depending on the polarisation, it reflects 64% along a, 74% along b and 48% along c, a contrast of 26 points.", "The absorption of a small sphere of it in water has no strong, clear peak between 0.5 and 5 eV, but rises to 90 μm² per μm³ by 5 eV. The sphere's plasmon needs ε₁ near −3.5 and a small ε₂.", "From 1.94 eV to 2.44 eV, ε₁ is negative for one polarisation and positive for another. But to count as hyperbolic it has to be larger in size than ε₂ in both, and no such range is 0.05 eV wide. Within that stretch it comes nearest at 2.08 eV, where ε is −8.5 + 15i along a, −13 + 12i along b and 3.7 + 17i along c."]}, "run_times": {"this_property": ["Our DFT code, r²SCAN single point with independent-particle optics (8 atoms, 336 k-points, 63 empty bands): 24 min on 4 vCPUs (AMD EPYC)."]}}